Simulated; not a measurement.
{"step": "AlH(CH3)2* → Al(CH3)2* + H*", "covered_by": "(Cp)*, 6 in the cell, or 3.7 a nm²", "abbreviations": {"Cp": "cyclopentadienyl, C5H5"}, "face": "NiAl(110)", "about": "Part of a network of reactions for the thermal atomic layer deposition of NiAl on itself. The slab was cut from the crystal at rev-vdW-DF2's lattice (a = 2.881 Å), and is 6.2 Å thick, with its lowest 50% of atoms held and Al and Ni outermost. In rev-vdW-DF2 it had the lowest surface energy of 8 endings of 5 low-index faces that aren't polar, each in its smallest cell, at chemical potentials midway between those of the film's equilibria with its two neighbouring solids. In rev-vdW-DF2's tests of this slab with Cl, CO and an adatom, a finer k-mesh than the energies' moved an energy of adsorption by up to 0.02 eV (1.2%), a wider cell (where the site was the same) by 0.01 eV (1.1%), and more held layers by 0.04 eV (2.9%), where the percentages are of those energies' mean size.", "method": "Plane-wave PAW DFT in our DFT code. rev-vdW-DF2 made the structures and vibrations, from starts that learned potentials proposed, and r²SCAN+rVV10, optB88-vdW and RPBE are single points on those structures. optB88-vdW is close kin to rev-vdW-DF2, so their agreement shows little. RPBE has no dispersion, so it binds large fragments too weakly, to the slab and to each other. A star marks what is adsorbed. Energies are electronic, with no zero-point energy unless they say so. PET-MAD ran with D3 dispersion. The slab is Al56Ni56, with its lowest 56 atoms held, in a cell of 1.64 nm² by 25 Å, with a dipole correction. Its k-mesh is 2×2 shifted for structures and 3×3 for energies, which are extrapolated from a Gaussian smearing of 0.2 eV. Each energy had a search for lower electronic states. rev-vdW-DF2's also tested for a magnet, and the other methods have spin only where it found one. In a bond or a structure the slab's atoms are marked (s) and the layer's (l), and z is from the slab's highest atom under the layer alone. Atoms count as bonded within 1.22 times the sum of their covalent radii plus 0.1 Å, and hollows of different stacking aren't told apart. Wavenumbers are with the slab held still, so by the reduced mass the stretch of a bond to one of its atoms is too low, by up to about half where that atom is much the lighter. The layer is held still too, so the stretch of a heavy atom's bond to one of its light atoms can be several times too low. The layer's copies are spectators, and whatever the equation names is added to them. Every structure has that same count, which stay whole on the slab but are arranged anew, and its energy is taken against the layer alone, as its own search arranged it, which needn't be the lowest way. What is added can squeeze the spectators into the rest of a small cell, which can cost more than on a wide face at this coverage. Only a metal atom that is added, bare or in a complex, may bond to spectators, and not if one of its ligands is their like. Any other bond to one counts as another species, and so as another step. Whether such a layer would form, or last at a process's temperature, isn't tested here. Each reactant and product is at its lowest found, in a cell of its own with the whole layer. But AlH(CH3)2* was sought by landing the free molecule, so a lower form may lie behind a barrier. A path may pass through such a form, and the values still count from the given one.", "the_layer_alone_in_rev-vdW-DF2": {"copies_by_their_bonds": {"C to 1 Al (×2); C to 1 Ni": 3, "C to 1 Al; C to 1 Ni": 2, "C to 1 Al (×2); C to 1 Al and 1 Ni": 1}}, "search": "The learned potential PET-MAD began 18 scans and 40 guesses with the bonds half made, tried tops in 64 further arrangements of the spectators, and refined the lowest. DFT tried 3 of its lowest paths, and a lower one may exist. Moves between sites, of the spectators too, are taken to be faster than the step.", "known_errors": ["Against 15 barriers of small molecules on Ru, Rh, Ir and NiAl, derived from measurements (three are those of functionals that match molecular beams, one of them RPBE), the mean absolute error was 0.41 eV (46% of the mean size) in rev-vdW-DF2, 0.50 (55%) in r²SCAN+rVV10, 0.35 (39%) in optB88-vdW and 0.16 (18%) in RPBE. On average rev-vdW-DF2 put the 7 from the gas 0.56 eV (77%) too low, the 5 splittings on the surface 0.29 eV (31%) too low and the 3 recombinations 0.28 eV (22%) too high. In rev-vdW-DF2, 29 differences between them of over 0.2 eV (0.87 on average) were 58% off, and 86% had the right sign. So rev-vdW-DF2 missed our pass mark (0.2 eV and 25%, with differences under 50% off and 85% right in sign). RPBE met it. Trends between faces are barely tested. No measured case had a halogen, a precursor or a large ligand, or was on Mo or a silicide.", "In all 26 whole reactions that were checked against tabulated enthalpies (of metal halides, carbonyls and RuO₄), all four methods put the way from the gaseous precursor to the film too far uphill, by a mean 1.6 to 1.9 eV a molecule (47% to 57% of the mean size). Their spread doesn't show this error, and how it's shared among the steps is unknown.", "That check is of clean faces. Among spectators only two values were checked, water's binding among O on Ru and CO's barrier to burning among O on Rh (with 0.44 of a layer, against the measured 0.5), and the mean absolute error was 0.18 eV (20% of the mean size) in rev-vdW-DF2, 0.33 (37%) in r²SCAN+rVV10, 0.18 (21%) in optB88-vdW and 0.27 (30%) in RPBE. These are too few for a pass.", "A lower arrangement may exist. A fragment that is no step's reactant has seldom had such a start.", "Of 161 random states and tops on covered faces, a search twice as long from another seed found one lower by over 0.1 eV for 29 (18%), by 1.12 eV at most, and only a higher one for 25. It found one for 1 of the 2 that had none.", "In 14 random cases with no spin in the narrower cells, VASP's r²SCAN+rVV10 gave the saddles' heights over their two ends within 0.008 eV of this program's on average (1.0% of their mean size), and 0.04 eV at worst."], "outcome": "The top is a saddle that was converged on DFT's forces, with a negative curvature along its mode. DFT relaxations from its two sides gave the structures before and after it. Those could stop at 0.05 eV/Å, so either may be a shelf and no true minimum.", "top_above_the_reactants_eV": {"covered": {"rev-vdW-DF2": 0.34, "r²SCAN+rVV10": 0.39, "optB88-vdW": 0.32, "RPBE": 0.23, "range": "0.16 eV, 50% of their mean size (0.07 eV without RPBE)"}, "clean": {"rev-vdW-DF2": 0.06, "r²SCAN+rVV10": 0.05, "optB88-vdW": 0.08, "RPBE": 0.06}}, "top_above_the_free_molecule_eV": {"covered": {"rev-vdW-DF2": -0.96, "r²SCAN+rVV10": -1.11, "optB88-vdW": -1.02, "RPBE": -0.04, "range": "1.07 eV, 137% of their mean size (0.15 eV without RPBE)", "signs": "agree"}, "clean": {"rev-vdW-DF2": -1.72, "r²SCAN+rVV10": -2.04, "optB88-vdW": -1.64, "RPBE": -1.01}}, "top_above_the_products_eV": {"covered": {"rev-vdW-DF2": 0.21, "r²SCAN+rVV10": 0.28, "optB88-vdW": 0.17, "RPBE": 0.06, "range": "0.22 eV, 122% of their mean size (0.11 eV without RPBE)"}, "clean": {"rev-vdW-DF2": 0.17, "r²SCAN+rVV10": 0.19, "optB88-vdW": 0.15, "RPBE": 0.17}}, "reaction_energy_eV": {"covered": {"rev-vdW-DF2": 0.13, "r²SCAN+rVV10": 0.1, "optB88-vdW": 0.15, "RPBE": 0.17, "range": "0.07 eV, 51% of their mean size (0.05 eV without RPBE)", "signs": "agree"}, "clean": {"rev-vdW-DF2": -0.1, "r²SCAN+rVV10": -0.14, "optB88-vdW": -0.07, "RPBE": -0.11}}, "rise_of_the_top_from_the_clean_face_eV": {"rev-vdW-DF2": 0.76, "r²SCAN+rVV10": 0.93, "optB88-vdW": 0.62, "RPBE": 0.97, "range": "0.35 eV, 43% of their mean size (0.31 eV without RPBE)", "signs": "agree"}, "rates": {"about": "By transition-state theory, at kT/h over the highest in free energy of the top and the two sides, with no tunnelling, diffusion or count of equivalent paths. Where two fragments meet, a constant is per site, and is to be multiplied by both coverages. The adsorbate's atoms vibrate harmonically on a rigid slab, with imaginary modes and those under 50 cm⁻¹ raised to that, which understates the entropy of what is loosely bound. They leave out the layer's own vibrations and the entropy of its arrangements.", "°C": [200, 300, 400], "forward": {"rev-vdW-DF2_zero_point_change_to_the_top_eV": -0.07, "rev-vdW-DF2_prefactor_over_the_top_at_300_°C_per_s": "2.1e+13", "log10_rate_constant_per_s": {"rev-vdW-DF2": [10.3, 10.9, 11.3], "r²SCAN+rVV10": [9.9, 10.5, 11.0], "optB88-vdW": [10.6, 11.1, 11.5], "RPBE": [11.5, 11.9, 12.2], "range": [1.6, 1.4, 1.2], "range_without_RPBE": [0.7, 0.6, 0.5]}}, "backward": {"rev-vdW-DF2_zero_point_change_to_the_top_eV": -0.02, "rev-vdW-DF2_prefactor_over_the_top_at_300_°C_per_s": "4.8e+12", "log10_rate_constant_per_s": {"rev-vdW-DF2": [10.6, 11.0, 11.3], "r²SCAN+rVV10": [9.8, 10.4, 10.8], "optB88-vdW": [11.1, 11.4, 11.6], "RPBE": [12.2, 12.3, 12.4], "range": [2.4, 1.9, 1.6], "range_without_RPBE": [1.3, 1.0, 0.8]}}, "from_the_gas": {"about": "Of an ideal gas that is trapped at every collision, and then either leaves or takes this step, on 15 sites a nm². It assumes a free way to where the path begins, which may be a ready hole in the layer, so the real chance may be orders of magnitude lower.", "collisions_per_site_and_s_at_10_Pa": [11000.0, 9600.0, 8900.0], "log10_chance_per_collision_if_the_way_in_is_free": {"rev-vdW-DF2": [0.0, 0.0, 0.0], "r²SCAN+rVV10": [0.0, 0.0, 0.0], "optB88-vdW": [0.0, 0.0, 0.0], "RPBE": [-5.7, -5.6, -5.5], "range": [5.7, 5.6, 5.5], "range_without_RPBE": [0.0, 0.0, 0.0]}}}, "in_rev-vdW-DF2": {"apart": {"AlH(CH3)2*": "Al to 2 Al and 2 Ni; H to 1 Ni", "Al(CH3)2*": "Al to 1 Al and 1 Ni", "H*": "H to 1 Al and 2 Ni"}, "along_the_path": {"before": {"eV_against_the_top_on_the_structures_mesh": -0.34, "parting_Al1–H10_Å": 1.89, "bonded": "Al to 2 Al and 2 Ni; H to 1 Ni"}, "top": {"eV_against_the_top_on_the_structures_mesh": 0.0, "parting_Al1–H10_Å": 2.73, "bonded": "Al to 2 Al and 2 Ni; H to 1 Ni"}, "after": {"eV_against_the_top_on_the_structures_mesh": -0.12, "parting_Al1–H10_Å": 3.04, "bonded": "Al to 2 Al and 2 Ni; H to 1 Al and 1 Ni"}}, "at_the_top": {"bonds_to_the_slab_Å": {"Al1–Ni(s)": [2.52, 2.52], "Al1–Al(s)": [2.83, 3.01], "H10–Ni(s)": [1.55]}, "own_bonds_Å": {"Al1–C2": 2.0, "Al1–C6": 1.98}, "bader_charge_e": 0.11, "bader_charges_e": {"Al1": 1.95, "C2": -0.69, "C6": -0.7}, "work_function_eV": {"the_layer_alone": 3.99, "with_it": 4.25}, "wavenumbers_cm-1": "328i 88 108 138 149 173 193 223 248 270 354 545 559 567 609 636 710 1155 1167 1387 1397 1406 1421 1705 2909 2912 2969 2974 3014 3026", "to_the_nearest_spectators_Å": ["H7–H(l) 2.12", "H5–H(l) 2.14", "H5–H(l) 2.17"], "structure_Å": "Al1 0.00 0.00 1.90; C2 1.00 -1.28 3.08; H3 1.78 -0.72 3.62; H4 0.27 -1.61 3.84; H5 1.47 -2.19 2.67; C6 -0.86 1.21 3.21; H7 -1.39 2.09 2.82; H8 -0.08 1.57 3.90; H9 -1.58 0.64 3.82; H10 2.16 1.30 0.86; Al(s) 1.08 -1.60 -0.17; Al(s) -1.27 1.86 -0.10; Ni(s) -1.17 -0.63 -0.23; Ni(s) 1.07 0.93 -0.18; H(l) -3.29 1.25 2.39; H(l) 3.34 -1.95 1.67; H(l) -0.23 -3.52 2.38"}}, "notes": ["Some of the clean face's values are from a cell of another width."], "doubts": ["The barrier to getting through the layer from the gas has no estimate here, and may be what limits this step.", "Some of these results are doubtful; see the notes after them."], "notes_on_the_results": {"doubts": ["In rev-vdW-DF2 1 of 4 starts of Al(CH3)2* didn't stay as they were. The lowest of those bonded to a spectator, or changed or pushed off one, 0.49 eV below the given state, which may be short-lived."]}, "run_times": ["a search for a fragment's layers with the learned potential PET-MAD (212 atoms): 7,617 s on 16 vCPUs (AMD EPYC).", "anneals by molecular dynamics, and relaxations with a learned potential, and not DFT (172 atoms): 111 s on one shared H100.", "relaxations with a learned potential, and not DFT (172 atoms): 2 s on one shared H100.", "rev-vdW-DF2 relaxation of a slab in our DFT code, 5 runs (172 atoms): 369 to 647 s each on 16 vCPUs (AMD EPYC, Intel Xeon).", "rev-vdW-DF2 single point on a slab in our DFT code, with a search for lower electronic states, 3 runs (172 to 182 atoms): 143 to 1,316 s each on 16 vCPUs (AMD EPYC, Intel Xeon).", "a search for a fragment's poses with the learned potential PET-MAD (122 atoms): 1,419 s on 16 vCPUs (AMD EPYC).", "a search for a step's saddles with the learned potential PET-MAD, 2 runs (122 to 182 atoms): 492 to 3,333 s each on 16 vCPUs (AMD EPYC, Intel Xeon).", "a search for a fragment's poses among spectators with the learned potential PET-MAD (182 atoms): 2,811 s on 16 vCPUs (AMD EPYC).", "rev-vdW-DF2 search for a saddle and its ends in our DFT code, with the learned potential PET-MAD choosing the steps (182 atoms): 4,023 s on 16 vCPUs (Intel Xeon).", "r²SCAN+rVV10 single point on a slab in our DFT code, with a search for lower electronic states, 2 runs (172 to 182 atoms): 277 to 927 s each on 16 vCPUs (AMD EPYC, Intel Xeon).", "optB88-vdW single point on a slab in our DFT code, with a search for lower electronic states, 2 runs (172 to 182 atoms): 93 to 95 s each on 16 vCPUs (AMD EPYC, Intel Xeon).", "RPBE single point on a slab in our DFT code, with a search for lower electronic states, 2 runs (172 to 182 atoms): 63 to 111 s each on 16 vCPUs (AMD EPYC).", "rev-vdW-DF2 force constants of an adsorbate by finite differences in our DFT code, 2 runs (182 atoms): 1,165 to 1,204 s each on 16 vCPUs (AMD EPYC, Intel Xeon)."]}